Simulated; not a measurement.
{"formula": "CsK2Mg2F7", "space_group": "I4/mmm", "property": "refractive index and optical absorption", "method": {"name": "r²SCAN by independent particles, moved to HSE06's gap, without excitons, local fields, phonons or spin–orbit coupling", "program": "dft", "known_error": "In our tests on 54 crystals with direct gaps over 1.2 eV, it missed the refractive index measured below the gap by 3% on average, while Abbe numbers were about a quarter too high, and absorption near the edge was often only half the measured."}, "notes": ["The onsets rest on HSE06's gap, which is too narrow in such halides, and leave out excitons, which lower a real edge and so take back part of that error. In our tests on five, that gap lay from 1.5 eV under the measured edge of absorption to 0.3 above it.", "The remaining notes are on the crystal's structure and ground state.", "The gap of a halide in r²SCAN is typically 25 to 35% too narrow, by our tests."], "caution": "Some of these results are doubtful; see the notes after them.", "structure": {"cell": {"a": 4.071, "c": 21.536}, "sites": [["Cs", "2a", 0, 0, 0], ["K", "4e", 0, 0, 0.1877], ["Mg", "4e", 0, 0, 0.4002], ["F", "2b", 0, 0, 0.5], ["F", "4e", 0, 0, 0.3088], ["F", "8g", 0, 0.5, 0.1011]], "relaxed_in": "r²SCAN", "starting_structure": "a calculated one, made by putting other elements into a structure from the Materials Project or the Crystallography Open Database and relaxing it with the learned potential PET-OMat"}, "values": {"refractive_index_at_long_wavelengths": 1.45, "electronic_permittivity": 2.11, "refractive_index_at_589_nm": 1.46, "birefringence_at_long_wavelengths": 0.0, "birefringence_at_589_nm": 0.0, "abbe_number": 100, "onset_of_direct_absorption_at_1_per_μm_eV": 8.88, "onset_above_band_gap_eV": 0.22, "onset_of_direct_absorption_at_10_per_μm_eV": 10.09, "direct_absorption_at_589_nm_per_μm": 0, "efficiency_of_an_ideal_solar_cell_0.5_μm_thick_by_direct_absorption_percent": 0.0}, "ground_state": {"method": "r²SCAN", "program": "dft", "energy_above_hull_meV_per_atom": 42, "magnetic_order": "none"}, "notes_on_the_results": {"notes": ["Every transition is moved up by 1.21 eV, which makes the least direct gap 8.85 eV, as in HSE06. The band gap in HSE06 is 8.66 eV, and without phonons nothing is absorbed between the two.", "The transition across r²SCAN's least direct gap, at Γ, is allowed: its Kane energy 2|p|²/m is 2.91 eV, as a mean over polarisations (4.4 across c and 0.00 along c). That is summed over the 2 transitions within about 0.03 eV of the lowest. Another strong transition lies only 0.15 eV higher, and isn't counted.", "Some polarisation reaches 1 per μm at 8.87 eV, and at 8.98 eV all of them do, a spread of 0.12 eV. By axis, it is first reached at 8.87 eV across c and 8.98 eV along c.", "Up to 16 eV, the mean ε₂, smoothed by 0.1 eV, has peaks of 2.3 at 12.4 eV, 2.1 at 13.0 eV and 1.9 at 15.5 eV.", "Spin–orbit coupling, which is left out, narrows the least direct gap by 0.19 eV, and may move the onsets by as much."]}, "run_times": {"this_property": ["HSE06 single point with band energies (12 atoms, 49 k-points, bands at 4 k-points): 12 s on 16 vCPUs (Intel Xeon).", "r²SCAN single point with independent-particle optics (12 atoms, 100 k-points, 50-point k-mesh for the optics, 94 bands, k·p interpolation between the k-points): 42 s on 4 vCPUs (Intel Xeon).", "r²SCAN single point with independent-particle optics (12 atoms, 100 k-points, 1 k-point for the optics, 31 empty bands): 16 s on 4 vCPUs (Intel Xeon).", "Together these used 7.1 vCPU-minutes."]}}